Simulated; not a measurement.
{"formula": "HfSb", "space_group": "Cmcm", "property": "plasma frequency and Fermi velocity", "method": {"name": "r²SCAN", "program": "The DFT code and BoltzTraP2 26.3.1", "known_error": "In our tests on 28 metals, its plasma frequencies missed the measured ones by 13% in the median and were mostly too high, most of all in the magnets Fe and FeSn, at 1.7 and 2.6 times the measured."}, "notes": ["BoltzTraP2 interpolated the bands from 969 irreducible k-points. The sums over the Fermi surface are at 300 K, without spin–orbit coupling. The plasma frequency is Drude's, unscreened. All electrons are taken to have one mean free path λ, which isn't calculated. Correlations that make electrons heavier are left out."], "values": {"plasma_frequency_eV": 2.3, "rms_fermi_velocity_1e5_m_per_s": 2.85, "resistivity_times_mean_free_path_1e-16_ohm_m2": 28.0, "lowest_plasma_frequency_eV": 2.19, "highest_plasma_frequency_eV": 2.37, "resistivity_times_mean_free_path_along_best_axis_1e-16_ohm_m2": 26.4, "resistivity_times_mean_free_path_along_worst_axis_1e-16_ohm_m2": 31.3}, "structure": {"cell": {"a": 3.79, "b": 10.405, "c": 13.959}, "sites": [["Hf", "4c", 0, 0.1162, 0.25], ["Hf", "8f", 0, 0.4289, 0.108], ["Sb", "4c", 0, 0.8281, 0.25], ["Sb", "8f", 0, 0.1419, 0.0491]], "relaxed_in": "r²SCAN", "starting_structure": "a calculated one from the Materials Project"}, "ground_state": {"method": "r²SCAN", "program": "dft", "energy_above_hull_meV_per_atom": 0, "magnetic_order": "none"}, "notes_on_the_results": {"notes": ["The plasma frequency is 2.37 eV along a, 2.35 along c and 2.19 along b, with a root mean square of 2.30. On their own k-mesh, these sums have 0.57 states per eV and atom at the Fermi level.", "The resistivity times λ is 26.4 × 10⁻¹⁶ Ω m² along c, 26.8 along a and 31.3 along b, with a harmonic mean of 28.0."]}, "run_times": {"this_property": ["r²SCAN single point with band energies, 7 runs (12 atoms, 225 k-points): from 14 s (bands at 60 k-points) to 55 s (bands at 969 k-points) on 16 vCPUs (AMD EPYC), summing to 4.1 min.", "BoltzTraP2, band interpolation and Boltzmann transport, 4 runs (12 atoms): from 3 s (7 bands, 60 irreducible k-points) to 6 s (8 bands, 969 irreducible k-points) on 4 vCPUs (AMD EPYC), summing to 16 s.", "Together these used 67 vCPU-minutes."]}}